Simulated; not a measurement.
{"formula": "CeRu2Ge2", "space_group": "I4/mmm", "property": "Bader charges", "method": {"name": "r²SCAN, with Bader's analysis of the density", "program": "our DFT code", "known_error": "In our tests on over 100 crystals, our DFT code's and VASP's mean charges of an element differed by 0.01 e in the median, and by about 0.3 e at most, in perchlorates, where our DFT code's match a calculation with all the electrons."}, "notes": ["A Bader charge is not an oxidation state: in a salt it's usually smaller, and in an alloy it also counts how the atoms share the space.", "Our own script averages the atoms' charges, and gives any maximum of the density on a bond between two like atoms of a non-metal or metalloid to those atoms.", "Electrons between the atoms, as in an electride, count as an atom's unless the density has a maximum there.", "The remaining notes are on the crystal's structure and ground state.", "r²SCAN leaves the 4f electron of trivalent Ce at the Fermi level, which can make an insulator a metal. A partly filled 4f shell has several states in r²SCAN, and a calculation can end in one that is up to 0.1 eV per atom above the lowest.", "r²SCAN can give a metal moments that are too large, or that the real one lacks, and can choose the wrong order."], "values": {"mean_charges_e": {"Ce": 1.58, "Ru": -0.6, "Ge": -0.19}, "mean_basin_volumes_Å3": {"Ce": 20.2, "Ru": 18.7, "Ge": 16.8}}, "structure": {"cell": {"a": 4.283, "c": 9.952}, "sites": [["Ce", "2a", 0, 0, 0], ["Ru", "4d", 0, 0.5, 0.25], ["Ge", "4e", 0, 0, 0.3662]], "relaxed_in": "r²SCAN", "starting_structure": "a calculated one from the Materials Project"}, "ground_state": {"method": "r²SCAN", "program": "our DFT code", "energy_above_hull_meV_per_atom": 0, "magnetic_order": "ferromagnetic"}, "run_times": {"this_property": ["Our DFT code, r²SCAN single point with Bader charges (5 atoms, 1,024 k-points, spin-polarised): 60 s on 4 vCPUs (AMD EPYC)."]}}